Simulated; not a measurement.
{"formula": "Rb3Cu2NiCl9", "space_group": "P-3m1", "property": "magnetic ground state among collinear orders", "method": {"name": "r²SCAN+U (U = 2.4 eV on Ni)", "program": "dft", "known_error": "On oxides and halides with a U in our tests, it told rightly whether a magnet has a net moment or is an antiferromagnet in 158 of 184, missed measured ordered moments by 0.3 μB on average, and gave an order to 10 of 11 that really have none. Its competing phases and elements may have used any of our builds. Put on one zero, their energies agreed within 0.13 meV per atom in nine of ten, but about one magnetic run in fifty ended in another state."}, "notes": ["The moments are spins alone, and a site's is that within a sphere whose radius is about 0.4 of its atom's shortest bond.", "A label such as Cl1 counts that element's sites, in the structure's order.", "The polarisation is averaged over about 0.1 eV, and is negative since it favours the spin of the negative moments.", "r²SCAN binds monovalent Cu in halides too weakly against divalent Cu and the metal, by 0.3 to 0.5 eV for each Cu atom in our tests against measurement. So it makes the real CuCl, CuBr and CuI unstable, and halides with less Cu too stable."], "caution": "Some of these results are doubtful; see the notes after them.", "values": {"magnetic_order": "ferrimagnetic", "kind_of_order_is_decided_in_this_method": true, "net_moment_μB_per_formula_unit": 0.0, "site_moments_μB": {"Cu": 0.53, "Ni": -1.6, "Cl1": 0.11}, "spin_polarisation_at_fermi_level_percent": -100, "whole_band_gap_of_the_insulating_spin_eV": 2.24, "list_of_orders": [{"order": "parallel spins on Ni with Cu opposed", "energy_meV_per_magnetic_atom": 0}, {"order": "spins opposed in none of the Ni–Ni pairs at 6.88 Å and half at 8.41 Å", "energy_meV_per_magnetic_atom": 16.1}, {"order": "spins opposed in none of the Ni–Ni pairs at 6.88 Å and all at 8.41 Å (0.3 μB on Cu)", "energy_meV_per_magnetic_atom": 30}, {"order": "spins opposed in 2/3 of the Ni–Ni pairs at 6.88 Å and none at 8.41 Å (0.4 μB on Cu)", "energy_meV_per_magnetic_atom": 36}]}, "structure": {"cell": {"a": 6.883, "c": 8.414}, "sites": [["Rb", "1a", 0, 0, 0], ["Rb", "2d", "1/3", "2/3", 0.3344], ["Cu", "2d", "1/3", "2/3", 0.8357], ["Ni", "1b", 0, 0, 0.5], ["Cl", "3e", 0.5, 0, 0], ["Cl", "6i", 0.1658, 0.8342, 0.6661]], "relaxed_in": "r²SCAN+U (U = 2.4 eV on Ni)", "starting_structure": "a calculated one from the Alexandria database"}, "ground_state": {"method": "r²SCAN+U", "program": "dft", "energy_above_hull_meV_per_atom": 39}, "notes_on_the_results": {"notes": ["By their coarse meshes of k-points, the list's energies can be several meV off.", "Spins are parallel out to 4.84 Å, and opposed in all of the Cu–Ni pairs at 4.88 Å and in all at 6.86 Å. The pairs that Cl bridges at over 140° are Cu–Cl–Cu at 4.84 Å (180°), all parallel; and Cu–Cl–Ni at 4.88 Å (180°), all opposed.", "This is the lowest state found from 14 collinear starts. The list's distances and energies, per Cu or Ni atom, are from rougher runs with fewer k-points, on the structure relaxed from parallel spins. With the two compared states relaxed and with the full k-points, the best other state of short period whose large spins aren't parallel (spins opposed in none of the pairs at 6.88 Å and all at 8.41 Å) lies 30 meV per Cu or Ni atom higher. An order that turns over less often, as with two layers up and two down, or unevenly, as with one spin in four, lies closer to parallel spins, at +13.1 meV per Cu or Ni atom with the full k-points, but isn't counted as the best other state. The list leaves out further states, from +38 up.", "The electrons with a U may settle in several states, and this is the lowest that a search found in this cell.", "The ground state's Fermi level lies about 1.0 eV below a gap of about 1.0 eV, with 2 holes between them for every 15 atoms. It is a half-metal, with its gap in the spin of the positive moments.", "The crystal comes out as a metal with its U, which suits insulators: a U favours moments, and an order of charges or orbitals that would open a gap can be missed."]}}